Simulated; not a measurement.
{"formula": "C14H14BrN", "space_group": "P-1", "property": "electric field gradients and quadrupole couplings", "method": {"name": "r²SCAN+rVV10", "program": "dft", "known_error": "In our tests on 74 crystals, 83 quadrupole couplings of various elements lay typically 10% from the measured ones, and within 25% four times in five, though small ones can be far off."}, "notes": ["The gradients are for atoms at rest. Vzz is the tensor's principal value of largest size. A coupling is the size of eQVzz/h, for the isotope's tabulated quadrupole moment Q (Stone, IAEA, INDC(NDS)-0833, 2021). A site's number counts its element's sites in the structure's order.", "Our tests had no ²H, and no ¹⁴N in a molecule. Where water or a CH₃, NH₃ or NH₄ group turns, a measured coupling is an average, and can be far smaller.", "The remaining notes are on the crystal's structure and ground state.", "In a crystal of molecules, the gap in r²SCAN+rVV10 was typically 35 to 45% narrower than by G₀W₀ in our tests."], "caution": "Some of these results are doubtful; see the notes after them.", "values": {"sites": {"C1": {"Vzz_1e21_V_per_m2": 1.07, "asymmetry": 0.77}, "C2": {"Vzz_1e21_V_per_m2": 3.46, "asymmetry": 0.25}, "C3": {"Vzz_1e21_V_per_m2": 2.26, "asymmetry": 0.26}, "C4": {"Vzz_1e21_V_per_m2": 2.85, "asymmetry": 0.22}, "C5": {"Vzz_1e21_V_per_m2": 0.63, "asymmetry": 0.74}, "C6": {"Vzz_1e21_V_per_m2": 2.96, "asymmetry": 0.09}, "C7": {"Vzz_1e21_V_per_m2": 2.26, "asymmetry": 0.38}, "C8": {"Vzz_1e21_V_per_m2": 2.87, "asymmetry": 0.2}, "C9": {"Vzz_1e21_V_per_m2": -3.39, "asymmetry": 0.92}, "C10": {"Vzz_1e21_V_per_m2": 2.56, "asymmetry": 0.29}, "C11": {"Vzz_1e21_V_per_m2": 2.54, "asymmetry": 0.59}, "C12": {"Vzz_1e21_V_per_m2": 0.75, "asymmetry": 0.49}, "C13": {"Vzz_1e21_V_per_m2": 0.84, "asymmetry": 0.8}, "C14": {"Vzz_1e21_V_per_m2": 3.2, "asymmetry": 0.39}, "H1": {"Vzz_1e21_V_per_m2": 2.66, "asymmetry": 0.02, "isotope": "2H", "quadrupole_coupling_size_MHz": 0.184, "highest_NQR_line_MHz": 0.139}, "H2": {"Vzz_1e21_V_per_m2": 2.81, "asymmetry": 0.01, "isotope": "2H", "quadrupole_coupling_size_MHz": 0.194, "highest_NQR_line_MHz": 0.146}, "H3": {"Vzz_1e21_V_per_m2": 2.78, "asymmetry": 0.07, "isotope": "2H", "quadrupole_coupling_size_MHz": 0.192, "highest_NQR_line_MHz": 0.147}, "H4": {"Vzz_1e21_V_per_m2": 2.88, "asymmetry": 0.06, "isotope": "2H", "quadrupole_coupling_size_MHz": 0.199, "highest_NQR_line_MHz": 0.152}, "H5": {"Vzz_1e21_V_per_m2": 2.77, "asymmetry": 0.03, "isotope": "2H", "quadrupole_coupling_size_MHz": 0.192, "highest_NQR_line_MHz": 0.145}, "H6": {"Vzz_1e21_V_per_m2": 2.68, "asymmetry": 0.04, "isotope": "2H", "quadrupole_coupling_size_MHz": 0.185, "highest_NQR_line_MHz": 0.14}, "H7": {"Vzz_1e21_V_per_m2": 2.92, "asymmetry": 0.06, "isotope": "2H", "quadrupole_coupling_size_MHz": 0.202, "highest_NQR_line_MHz": 0.155}, "H8": {"Vzz_1e21_V_per_m2": 2.74, "asymmetry": 0.04, "isotope": "2H", "quadrupole_coupling_size_MHz": 0.189, "highest_NQR_line_MHz": 0.144}, "H9": {"Vzz_1e21_V_per_m2": 2.75, "asymmetry": 0.03, "isotope": "2H", "quadrupole_coupling_size_MHz": 0.19, "highest_NQR_line_MHz": 0.144}, "H10": {"Vzz_1e21_V_per_m2": 2.9, "asymmetry": 0.07, "isotope": "2H", "quadrupole_coupling_size_MHz": 0.2, "highest_NQR_line_MHz": 0.154}, "H11": {"Vzz_1e21_V_per_m2": 2.69, "asymmetry": 0.02, "isotope": "2H", "quadrupole_coupling_size_MHz": 0.186, "highest_NQR_line_MHz": 0.141}, "H12": {"Vzz_1e21_V_per_m2": 2.79, "asymmetry": 0.04, "isotope": "2H", "quadrupole_coupling_size_MHz": 0.193, "highest_NQR_line_MHz": 0.147}, "H13": {"Vzz_1e21_V_per_m2": 2.8, "asymmetry": 0.03, "isotope": "2H", "quadrupole_coupling_size_MHz": 0.193, "highest_NQR_line_MHz": 0.147}, "H14": {"Vzz_1e21_V_per_m2": 2.86, "asymmetry": 0.03, "isotope": "2H", "quadrupole_coupling_size_MHz": 0.197, "highest_NQR_line_MHz": 0.15}, "N": {"Vzz_1e21_V_per_m2": -8.04, "asymmetry": 0.07, "isotope": "14N", "quadrupole_coupling_size_MHz": 3.97, "highest_NQR_line_MHz": 3.05}, "Br": {"Vzz_1e21_V_per_m2": 73.0, "asymmetry": 0.13, "Vzz_axis": "towards a neighbouring C", "isotope": "79Br", "quadrupole_coupling_size_MHz": 545, "highest_NQR_line_MHz": 273}}}, "structure": {"cell": {"a": 7.246, "b": 7.856, "c": 10.295, "alpha": 84.42, "beta": 78.32, "gamma": 78.87}, "sites": [["C", "2i", 0.006, 0.0802, 0.2763], ["C", "2i", 0.1162, 0.7392, 0.5502], ["C", "2i", 0.1609, 0.1462, 0.3307], ["C", "2i", 0.1551, 0.4644, 0.7432], ["C", "2i", 0.1714, 0.783, 0.6763], ["C", "2i", 0.1763, 0.3172, 0.8292], ["C", "2i", 0.1887, 0.6243, 0.7734], ["C", "2i", 0.2318, 0.3262, 0.9492], ["C", "2i", 0.2424, 0.6283, 0.896], ["C", "2i", 0.2646, 0.483, 0.9834], ["C", "2i", 0.2881, 0.6898, 0.4513], ["C", "2i", 0.2934, 0.6083, 0.3261], ["C", "2i", 0.3713, 0.8304, 0.6216], ["C", "2i", 0.4319, 0.7434, 0.4921], ["H", "2i", 0.0147, 0.0458, 0.6734], ["H", "2i", 0.0399, 0.0674, 0.1693], ["H", "2i", 0.1128, 0.454, 0.6495], ["H", "2i", 0.1499, 0.1954, 0.802], ["H", "2i", 0.1935, 0.688, 0.2683], ["H", "2i", 0.225, 0.2429, 0.2605], ["H", "2i", 0.25, 0.2125, 0.017], ["H", "2i", 0.2775, 0.0424, 0.3505], ["H", "2i", 0.2478, 0.4822, 0.3488], ["H", "2i", 0.3072, 0.4929, 0.0768], ["H", "2i", 0.361, 0.9719, 0.6048], ["H", "2i", 0.4366, 0.5911, 0.265], ["H", "2i", 0.4729, 0.7869, 0.688], ["H", "2i", 0.4228, 0.2686, 0.5639], ["N", "2i", 0.0621, 0.2285, 0.4555], ["Br", "2i", 0.2895, 0.8385, 0.9525]], "relaxed_in": "r²SCAN+rVV10", "starting_structure": "a measured one from the Crystallography Open Database"}, "ground_state": {"method": "r²SCAN+rVV10", "program": "dft", "energy_above_hull_meV_per_atom": 226, "magnetic_order": "none"}, "notes_on_the_results": {"notes": ["By Löwdin's projections, Br's p orbital along the axis of Vzz holds 1.22 electrons, and the two across it 1.94 each on average. These counts move charge from anions to cations, so they compare only between sites with like neighbours, and to about 0.03 electron. In our tests such counts followed large changes of a gradient, but not always those of about 10%.", "Where the asymmetry is near 1, Vzz's sign and axis say little.", "The remaining notes are on the crystal's structure and ground state.", "Its volume ends 6% smaller than in the measured structure from which it began. The calculation leaves out thermal and zero-point expansion."]}, "run_times": {"this_property": ["r²SCAN+rVV10 single point with electric field gradients (60 atoms, 75 k-points): 24 s on 16 vCPUs (AMD EPYC).", "r²SCAN+rVV10 single point (60 atoms, 75 k-points): 34 s on 16 vCPUs (AMD EPYC).", "Together these used 15 vCPU-minutes."]}}